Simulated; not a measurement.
{"formula": "Ba2DySbO6", "space_group": "Fm-3m", "property": "point defect", "of": {"defect": "Sb vacancy"}, "method": {"name": "DD-RSH-CAM supercell at one k-point, with the atoms held where r²SCAN left them after a search in PBEsol, and corrected for its size", "program": "VASP 6.6.1, with our DFT code for the band gap and the permittivities, and pydefect 0.10.1 for the correction"}, "notes": ["Each charge's spin was chosen at a k-point that splits degenerate levels, and in PBEsol unless another came close there, so a higher one may be the true one. Only the nearest neighbours are listed, so longer bonds may be left out.", "In our tests on nine oxides of Zn, Cd or main-group metals, DD-RSH-CAM's gap was always wider than the measured one, by 0.7 eV on average. So this gap may be too wide, and levels may lie nearer one edge or both than is given.", "The remaining notes are on the crystal's structure and ground state.", "Dy is calculated as trivalent, with its 4f electrons held in the core, so their moment and levels are left out. Its PAW file is pslibrary's, regenerated with an added f projector that was set by agreement with VASP.", "The gap in r²SCAN is usually too narrow, but the 4f levels that are left out, above all Pr's and Tb's, can really lie inside a wide gap, and make the real one narrower still.", "The ground state's values with spin–orbit coupling are our DFT code's without it, plus the changes that VASP finds in r²SCAN, since our DFT code can't add it with our PAW files that hold 4f electrons in the core."], "caution": "Some of these results are doubtful; see the notes after them.", "structure": {"cell": {"a": 8.434}, "sites": [["Ba", "8c", 0.25, 0.25, 0.25], ["Dy", "4a", 0, 0, 0], ["Sb", "4b", 0.5, 0.5, 0.5], ["O", "24e", 0.2639, 0, 0]], "relaxed_in": "r²SCAN", "starting_structure": "a measured one from the Crystallography Open Database"}, "values": {"host_band_gap_eV": 7.07, "stable_charges": null, "transition_levels": [{"charges": "+3/+2", "above_valence_band_eV": 2.38, "below_conduction_band_eV": 4.69}, {"charges": "+2/-1", "above_valence_band_eV": null, "below_conduction_band_eV": null}, {"charges": "-1/-4", "above_valence_band_eV": 3.26, "below_conduction_band_eV": 3.81}, {"charges": "-4/-5", "above_valence_band_eV": 3.32, "below_conduction_band_eV": 3.75}]}, "ground_state": {"method": "r²SCAN", "program": "our DFT code", "energy_above_hull_meV_per_atom": 0, "magnetic_order_without_4f_moments": "none"}, "notes_on_the_results": {"notes": ["Charges from +3 to −5 were calculated, in a supercell of 60 atoms whose images lie 10.3 Å apart. There, at one mean-value k-point, away from Γ, VASP relaxed 67 defect structures with PBEsol, and then, with r²SCAN, the best at each charge that the defect held. A relaxation stops, often at its first step in the second functional, once it is predicted to gain under 4 meV more in the first or 8 meV in the second, and that gain is counted. One that runs out of steps may have up to 50 meV left. The size correction (after Kumagai and Oba) uses a static permittivity of 22.", "VASP then ran DD-RSH-CAM on ten of the defect's structures and on the perfect cell, with the atoms held. Those are the states that were stable in r²SCAN or might become so, and the hybrid hasn't tested any other charge. The valence-band top is the perfect cell's highest level, moved by r²SCAN's step from its k-point to the true top, and the gap of 7.1 eV is DD-RSH-CAM's by our DFT code. These values leave out spin–orbit coupling, which hardly changes the ground state's gap. The 4f electrons of Dy are held in the core, so any band edge, level or trapping that they would bring is left out. DD-RSH-CAM's share of exact exchange falls from 100% at short range to 25% at long range, which is the inverse of the crystal's electronic permittivity, and is half way between at 0.3 Å.", "The study in r²SCAN has these doubts. The closed shell at a charge of +1 came out unstable beside a stable open one, from whose structure it wasn't started. So a lower form or spin of it may have been missed, and its energy and levels aren't settled. By this method a hole also traps itself in the perfect crystal, by 0.37 eV, so no more than the rest of its depth binds it to the defect. The hybrid ran only on its structures, so a level beside a charge of +1 isn't settled here either.", "As the Fermi level rises through the gap, the defect's charge seems to go from +3 to +2, then −1, then −4, then −5. (+3/+2) lies 2.38 eV above the valence-band top and 4.69 eV below the conduction-band bottom. (+2/−1) isn't settled, and came out 2.57 eV above the valence-band top and 4.50 eV below the conduction-band bottom. It takes more than one electron at once (negative U), and there the charge +1 lies 2.20 eV higher and 0 lies 0.21 eV higher. (−1/−4) lies 3.26 eV above the valence-band top and 3.81 eV below the conduction-band bottom. It takes more than one electron at once (negative U), and there the charge −2 lies 0.31 eV higher and −3 lies 1.15 eV higher. (−4/−5) lies 3.32 eV above the valence-band top and 3.75 eV below the conduction-band bottom.", "Counting from the valence-band top, the study from r²SCAN's energies, in HSE06's gap of 5.6 eV, has (+3/+2) at 1.28 eV; (+2/0) at 1.60 eV; (0/−1) at 1.65 eV; (−1/−4) at 2.31 eV; (−4/−5) at 2.55 eV. That puts (+3/+2) 4.36 eV, (+2/0) 4.03 eV, (0/−1) 3.99 eV, (−1/−4) 3.33 eV and (−4/−5) 3.08 eV below HSE06's conduction-band bottom. That study's energy at a charge of −4 isn't plain r²SCAN's, whose self-interaction tends to spread a carrier. The trapped hole's energy is taken from its orbital, as calculated in the same structure without that carrier. Not all of that study's levels are settled.", "At a charge of −5, its 6 nearest O (at first 1.99 Å away) move about 0.25 Å outwards. At a charge of −4, with one unpaired electron and 75% of the atoms' spin on one O, its 6 nearest O (at first 1.99 Å away) move about 0.2 Å outwards. At a charge of −1, one O atom nearby moves 1.7 Å, and then has 2 O at 1.47 Å. At a charge of +2, with one unpaired electron and 92% of the atoms' spin on two O, one O atom nearby moves 1.7 Å, and then has 2 O at 1.45 Å, while one other O atom moves 1.0 Å, and 5 atoms have between them formed 3 O–O bonds of 1.39 to 1.45 Å. At a charge of +3, with two unpaired electrons and 75% of the atoms' spin on two O, one O atom nearby moves 1.7 Å, and then has 2 O at 1.42 Å, while one other O atom moves 1.3 Å, and 5 atoms have between them formed 3 O–O bonds of 1.36 to 1.43 Å.", "At a charge of −2, DD-RSH-CAM leaves a force of 3.2 eV/Å, net of any in the perfect cell, on an atom of a localised state that misses being stable by 0.31 eV, so that state might gain up to some tenths of an eV by relaxing. With self-interaction taken out, the study in r²SCAN traps a hole 2.55 eV from the valence-band top, at a charge of −4. Methods can differ by half an eV or more on such a carrier, even on one structure.", "At a charge of −3 or above, the vacancy's holes can bond the anions around it in many ways. So further starting structures brought those anions together, or moved one towards the empty site. The most promising new structures, if any, were also relaxed in r²SCAN, and count where it finds them clearly lower. A still lower one isn't ruled out. At a charge of −5 the correction for the cell's size is 4.6 eV. It takes the charge as a point, and hasn't been tested here at so high a charge, so what rests on that state is less sure than usual."], "on_the_method": {"known_error": "This sort of defect wasn't checked systematically, but donors' levels deeper than 0.1 eV were 0.4 eV from measured ones on average, and anion vacancies' 0.2 eV."}}, "run_times": {"this_property": ["Our DFT code, r²SCAN DFPT permittivity and Born charges with their ground state (10 atoms, 4×4×4 k-mesh, 4×4×4 k-mesh for the field's response in a reduced basis, 8×8×8 k-mesh for the sum of the electric susceptibility): 97 s on 4 vCPUs (AMD EPYC).", "Our DFT code, RPA@r²SCAN dielectric matrix at one q-point with its ground state (10 atoms, 4 k-points, 1,346 empty bands, 150 eV screening cutoff): 17 s on 16 vCPUs (Intel Xeon).", "Our DFT code, DD-RSH-CAM single point (10 atoms, 4×4×4 k-mesh): 25 s on 16 vCPUs (Intel Xeon).", "Our DFT code, DD-RSH-CAM's screened stand-in single point with band energies (10 atoms, 4×4×4 k-mesh, bands at 1 k-point): 33 s on 16 vCPUs (Intel Xeon).", "Our DFT code, r²SCAN single point (10 atoms, 4×4×4 k-mesh): 7 s on 4 vCPUs (Intel Xeon Platinum 8488C).", "Our DFT code, HSE06 single point with band energies (10 atoms, 4×4×4 k-mesh, bands at 1 k-point): 17 s on 16 vCPUs (Intel Xeon).", "Our DFT code, r²SCAN single point with band energies (10 atoms, 5×5×5 k-mesh, bands at 4 k-points): 6 s on 4 vCPUs (Intel Xeon).", "Our DFT code, r²SCAN DFPT Γ-point phonons, permittivity and Born charges with their ground state (10 atoms, 4×4×4 k-mesh, 4×4×4 k-mesh for the field's response in a reduced basis, 8×8×8 k-mesh for the sum of the electric susceptibility): 5.1 min on 4 vCPUs (Intel Xeon 6975P-C).", "pydefect, finite-size charge corrections, 93 runs: 1 to 4 s each on 4 vCPUs, summing to 3.6 min.", "Its runs, timed or not, include those on the perfect crystal, and the semilocal search for the defect's structures."]}}